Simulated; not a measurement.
{"formula": "Pr5Sn4", "space_group": "Pnma", "property": "Mössbauer parameters", "of": {"nucleus": "119Sn"}, "method": {"name": "r²SCAN", "program": "our DFT code", "known_error": "In our tests its isomer shifts missed 27 measured ones by 0.12 mm/s on average, and its splittings were typically a quarter off, and too large for tin(II)."}, "notes": ["The parameters are for atoms at rest. Velocities are for the γ ray of 23.87 keV. The splitting has the sign of eQVzz, for the excited level's tabulated quadrupole moment Q of −132 mb (Stone, IAEA, INDC(NDS)-0833, 2021). A site's number counts its element's sites in the structure's order.", "The hyperfine field rests on the calculated magnetic order, leaves out its orbital and dipolar parts, and isn't given as a value. At Sb in Pd₂MnSb it was 15% too large (Phys. Rev. C 13, OSTI 7362589).", "The isomer shift is against CaSnO₃ or SnO₂, from the density at the nucleus by a straight line that is fitted to the measured shifts of 27 sites. How well it ranks similar crystals hasn't been tested. Any hyperfine field from the 4f moments of Pr is left out.", "Spin–orbit coupling is left out, which can move the gradients at and beside Sn. In our tests it moved some heavy elements' by next to nothing, and Bi's in Bi₂Se₃ by over half.", "The gradients are those of the magnetic state, whose order, uneven filling of the orbitals or slight distortion can give a site a gradient or an asymmetry that the structure's symmetry forbids.", "Where the asymmetry is near 1, the signs and Vzz's axis say little.", "The remaining notes are on the crystal's structure and ground state.", "Pr is calculated as trivalent, with its 4f electrons held in the core, so their moment and levels are left out. Its PAW file is pslibrary's, regenerated with an added f projector that was set by agreement with VASP.", "The ground state's values with spin–orbit coupling are our DFT code's without it, plus the changes that VASP finds in r²SCAN, since our DFT code can't add it with our PAW files that hold 4f electrons in the core."], "caution": "The crystal's structure or ground state is in some doubt; see the notes after the results.", "values": {"sites": {"Sn1": {"isomer_shift_mm_per_s": 1.88, "quadrupole_splitting_mm_per_s": -1.35, "Vzz_1e21_V_per_m2": 16.2, "asymmetry": 0.15, "Vzz_axis": "towards a neighbouring Sn", "contact_hyperfine_field_T": null}, "Sn2": {"isomer_shift_mm_per_s": 1.87, "quadrupole_splitting_mm_per_s": -1.36, "Vzz_1e21_V_per_m2": 16.4, "asymmetry": 0.18, "Vzz_axis": "towards a neighbouring Sn", "contact_hyperfine_field_T": null}, "Sn3": {"isomer_shift_mm_per_s": 1.92, "quadrupole_splitting_mm_per_s": -0.68, "Vzz_1e21_V_per_m2": 7.21, "asymmetry": 0.96, "Vzz_axis": "at 82° to its shortest bond (to Pr)", "contact_hyperfine_field_T": null}}, "mean_isomer_shift_mm_per_s": 1.9}, "structure": {"cell": {"a": 8.428, "b": 16.118, "c": 8.513}, "sites": [["Pr", "4c", 0.2137, 0.25, 0.0029], ["Pr", "8d", 0.0334, 0.1024, 0.6778], ["Pr", "8d", 0.1155, 0.6169, 0.8383], ["Sn", "4c", 0.0861, 0.25, 0.3848], ["Sn", "4c", 0.3356, 0.25, 0.6374], ["Sn", "8d", 0.2239, 0.044, 0.029]], "relaxed_in": "r²SCAN", "starting_structure": "a calculated one from the Materials Project"}, "ground_state": {"method": "r²SCAN", "program": "our DFT code", "energy_above_hull_meV_per_atom": 3, "magnetic_order_without_4f_moments": "ferromagnetic", "kind_of_order_is_decided_in_this_method": false}, "notes_on_the_results": {"notes": ["At Sn1 the calculation gives a contact hyperfine field of −2.1 T, counted as positive along the crystal's net spin moment.", "At Sn2 the calculation gives a contact hyperfine field of −1.1 T, counted as positive along the crystal's net spin moment.", "At Sn3 the calculation gives a contact hyperfine field of −0.5 T, counted as positive along the crystal's net spin moment.", "By Löwdin's projections, Sn1's valence shell holds 1.39 s and 3.12 p electrons, of which the p orbital along the axis of Vzz holds 0.88 electrons, and the two across it 1.12 each on average; Sn2's valence shell holds 1.39 s and 3.14 p electrons, of which the p orbital along the axis of Vzz holds 0.88 electrons, and the two across it 1.13 each on average; Sn3's valence shell holds 1.42 s and 3.23 p electrons, of which the p orbital along the axis of Vzz holds 1.04 electrons, and the two across it 1.09 each on average. These counts move charge from anions to cations, so they compare only between sites with like neighbours, and to about 0.03 electron. In our tests such counts followed large changes of a gradient, but not always those of about 10%. In a few test crystals an s electron was worth about +3.6 mm/s of shift, and a p electron −0.4.", "The remaining notes are on the crystal's structure and ground state.", "An estimate puts this formula's other structure higher. It rests on a stored DFT result in VASP's r²SCAN, shifted by a fit to the scale of our DFT code's r²SCAN. Only the shift depends on a structure that a learned potential relaxed.", "The magnetic order is undecided, since a rougher run with opposed spins, which are slight within the atomic spheres, ended near or below parallel spins and wasn't followed up. DFT often gives a metal weak moments, outside its 4f shells, that the real one lacks, so this one's may not be real. In the real crystal, ordered 4f spins can induce such weak moments, and set their order."]}, "run_times": {"this_property": ["Our DFT code, r²SCAN single point with electric field gradients, 2 runs (36 atoms, spin-polarised): 84 s (48 k-points) and 4.0 min (100 k-points) on 16 vCPUs.", "Our DFT code, r²SCAN single point (36 atoms, 72 k-points, spin-polarised): 5.7 min on 16 vCPUs (Intel Xeon).", "Together these used 3.0 vCPU-hours."]}}